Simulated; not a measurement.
{"title": "The residual resistivity of CuAl2 (θ phase) with O between the sites, 6.2 for each 100 of all its sites", "composition, at.%": {"Cu": 31.4, "Al": 62.8, "O": 5.8}, "the perfect crystal": "CuAl2 (θ phase), I4/mcm (140)", "series": ["The residual resistivity of CuAl2 (θ phase) with O between the sites", "The residual resistivity of CuAl2 (θ phase) with defects, about 6 for each 100 of all the crystal's sites", "The residual resistivity of conductors with O between the sites, about 6 for each 100 of all the crystal's sites"], "method": "The Kubo–Greenwood formula, summed by our own script on the levels and velocities of plane-wave PAW DFT in VASP 6.6.1, in r²SCAN, PBEsol and LDA, all on structures that PBEsol relaxed at 520 eV on 2×2×2 k-points. Each method has one self-consistent run on each cell, on 8 other inequivalent k-points, at 400 eV, with a Gaussian smearing of 0.1 eV and the PBE PAW datasets O, Al and Cu. The runs have no spin, and no moments were tried. A periodic cell conducts perfectly by itself, so each one's conductivity, as a mean over directions, was summed with an added scattering rate η of 0.1 to 0.5 eV (a Lorentzian's half width), and fitted to 1/(ρ + aη) + cη. The result is the cells' mean ρ, and the extrapolation is our own. The atoms are at rest, so it leaves out phonons, as well as grain boundaries, surfaces, spin–orbit coupling and localisation beyond the cell.", "structures found by": "Three supercells of different shapes each had 70 Cu and 140 Al sites. In each, 13 O atoms were put at random, but at least 2.45 Å apart, on images of one place. That place is the lowest that the learned potential PET-MAD found for a lone one, by relaxing it from 8 holes and points between neighbours. Each cell was shaken and relaxed on PET-MAD, and PBEsol then relaxed its atoms and its cell. The disorder is frozen in, and wasn't annealed. We didn't calculate whether the crystal would hold so much, or would hold it in this form, so a real film may instead have other defects, clusters or a second phase.", "our tests": "We compared about 680 of our results with about 3 defects for each 100 sites, in PBEsol, with the dilute limit by another method and program, which they needn't match exactly. In hosts with ample carriers, about 530 defects with no spin gave a median of 0.99 times that limit, with four fifths between 0.78 and 1.22 times, and all between 0.3 and 2.5. Another 70 weak scatterers, whose limit is under 5 µΩ·cm, gave 0.8 to 2.3 times, and 34 that were run with spin 0.2 to 1.9. In semimetals and other hosts with few carriers, 46 gave 0.1 to 3.3 times. That leaves out the cases that we call unresolved and ten whose guests lay in another place, and no larger amount was compared. The functionals share these errors, so their spread is no bound on them.", "lab check": "This method narrowly passed its lab check on crystals. r²SCAN (or PBEsol, for three with moments) was off by a factor of 1.32 on average, where our limit for passing is 1.35, against the measured residual resistivities of 21 crystals with 2 to 26% of vacancies or solutes. It gave 0.6 to 1.3 times the measured value, but 3.5 times for one nitride whose perfect crystal is unstable. It put in the right order all ten pairs that differ only in amount, and whose measured values differ by over 20%. None had interstitials or exchanged atoms, and none was of NiAl, TiN, Ru, Mo, Rh or Ir.", "results": {"r²SCAN": {"the residual resistivity, in µΩ·cm": 41.2, "the same from each cell alone, µΩ·cm": [42.6, 41.0, 40.0], "the same from η of 0.2 to 0.6 eV, µΩ·cm": 44.5, "the same for the perfect crystal, which should give zero, µΩ·cm": 0.8, "states at the Fermi level, per eV and atom": 0.27, "the perfect crystal's states there": 0.29}, "PBEsol": {"the residual resistivity, in µΩ·cm": 40.3, "the same from each cell alone, µΩ·cm": [41.2, 40.5, 39.0], "the same from η of 0.2 to 0.6 eV, µΩ·cm": 43.3, "the same for the perfect crystal, which should give zero, µΩ·cm": 0.7, "states at the Fermi level, per eV and atom": 0.29, "the perfect crystal's states there": 0.31}, "LDA": {"the residual resistivity, in µΩ·cm": 39.5, "the same from each cell alone, µΩ·cm": [40.3, 39.8, 38.4], "the same from η of 0.2 to 0.6 eV, µΩ·cm": 42.5, "the same for the perfect crystal, which should give zero, µΩ·cm": 0.7, "states at the Fermi level, per eV and atom": 0.29, "the perfect crystal's states there": 0.31}}, "the methods' range, as % of their mean": 4, "the resistivity over the number of defects for each 100 of all the sites, µΩ·cm": {"r²SCAN": 6.7, "PBEsol": 6.5, "LDA": 6.4}, "each element's rough share of the states at the Fermi level within the atoms' spheres, in r²SCAN, %": {"Cu": 55, "Al": 42, "O": 3}, "the relaxed cells, in PBEsol": {"density, g/cm³": 4.5, "the perfect crystal's density, g/cm³": 4.5, "swelling over the perfect crystal with as many sites, % by volume (unsure by 0.5 points or more)": 2.4, "a guest's mean number of host atoms within 1.25 times its distance from the second nearest": {"Al": 4.0}, "the largest principal strain of any cell against the perfect crystal, at equal volumes, % (unsure by up to 2 points)": 2.0, "rms move of the atoms from their sites, Å": 0.11, "shortest and typical distance from an atom of the first element to the nearest of the second, Å": {"O–O": [4.36, 4.7], "O–Cu": [3.04, 3.09], "O–Al": [1.88, 1.89], "Cu–Cu": [2.35, 2.38], "Cu–Al": [2.45, 2.52], "Al–Al": [2.61, 2.7]}}, "the first cell": {"vectors, Å": [[-12.222, -6.097, 4.752], [-6.123, 12.232, -4.735], [-3.042, -9.189, -11.899]], "atoms, Å": [["O", -15.27, -0.02, 1.2], ["O", -15.24, 0.05, -10.68], ["O", -15.24, -6.06, -10.7], ["O", -6.13, 3.09, -8.31], ["O", -6.17, -3.06, 1.14], ["O", -6.12, -3.07, -8.33], ["O", -12.25, 3.04, -5.95], ["O", -3.03, -0.01, -5.99], ["O", -6.15, 3.06, -1.19], ["O", -3.01, -0.07, -1.13], ["O", -9.16, 6.08, -3.55], ["O", -12.22, -9.14, -8.34], ["O", -15.27, -12.23, -5.95], ["Al", -17.4, -2.11, -9.5], ["Al", -16.21, -6.96, -7.14], ["Al", -16.36, -5.0, -9.52], ["Al", -17.39, -3.97, -7.08], ["Al", -14.17, 1.1, -11.87], ["Al", -13.11, -3.92, -9.47], ["Al", -13.13, -2.11, -11.89], ["Al", -14.17, -1.04, -9.52], ["Al", -5.16, -8.25, -9.52], ["Al", -10.1, -0.92, -11.88], ["Al", -10.14, 0.97, -14.21], ["Al", -11.22, 2.1, -11.88], ["Al", -14.3, -5.08, -7.16], ["Al", -13.13, -10.04, -4.76], ["Al", -13.31, -8.04, -7.14], ["Al", -14.3, -7.03, -4.72], ["Al", -11.23, -2.03, -9.52], ["Al", -10.11, -7.01, -7.12], ["Al", -10.12, -5.12, -9.5], ["Al", -11.26, -4.01, -7.13], ["Al", -8.18, 1.0, -11.89], ["Al", -7.22, -4.15, -9.46], ["Al", -7.08, -2.03, -11.88], ["Al", -8.24, -0.9, -9.53], ["Al", -8.22, -5.18, -7.1], ["Al", -13.14, 2.17, -9.47], ["Al", -7.05, -8.2, -7.14], ["Al", -8.2, -7.03, -4.8], ["Al", -5.06, -1.99, -9.53], ["Al", -4.0, -7.09, -7.16], ["Al", -4.11, -5.05, -9.58], ["Al", -5.03, -4.16, -7.16], ["Al", -11.23, -8.16, -4.77], ["Al", -16.27, -0.97, -7.16], ["Al", -16.32, 1.08, -9.49], ["Al", -17.38, 2.08, -7.1], ["Al", -14.38, 0.92, -7.18], ["Al", -13.16, -4.01, -4.78], ["Al", -13.19, -2.11, -7.11], ["Al", -14.32, -0.98, -4.74], ["Al", -11.27, 4.07, -9.5], ["Al", -10.17, -0.99, -7.12], ["Al", -10.13, 0.99, -9.54], ["Al", -11.15, 1.95, -7.09], ["Al", -2.08, -5.19, -7.17], ["Al", -7.22, 1.99, -9.46], ["Al", -19.29, -2.09, -7.08], ["Al", -8.25, 5.2, -9.53], ["Al", -11.23, -2.1, -4.76], ["Al", -10.12, -7.09, -2.4], ["Al", -10.15, -5.13, -4.77], ["Al", -11.23, -4.03, -2.38], ["Al", -8.27, 0.9, -7.1], ["Al", -7.11, -4.07, -4.77], ["Al", -7.22, -1.99, -7.17], ["Al", -8.21, -1.02, -4.72], ["Al", -17.23, -1.94, -4.71], ["Al", -4.08, -1.08, -7.12], ["Al", -16.18, -5.15, -4.74], ["Al", -5.07, 2.04, -7.14], ["Al", -5.21, -2.18, -4.79], ["Al", -10.1, 5.22, -7.13], ["Al", -4.03, -5.16, -4.74], ["Al", -5.18, -4.0, -2.42], ["Al", -14.14, -5.0, -2.34], ["Al", -19.32, 2.09, -4.76], ["Al", -13.13, -8.25, -2.43], ["Al", -14.18, -7.22, -0.07], ["Al", -17.38, 4.01, -4.75], ["Al", -16.21, -0.91, -2.31], ["Al", -16.26, 0.96, -4.76], ["Al", -17.33, 2.08, -2.38], ["Al", -8.22, -5.16, -2.41], ["Al", -13.34, 1.93, -4.8], ["Al", -13.33, 4.16, -7.1], ["Al", -14.41, 5.17, -4.71], ["Al", -14.33, 0.95, -2.35], ["Al", -13.11, -3.98, 0.02], ["Al", -13.14, -2.11, -2.38], ["Al", -14.16, -1.11, 0.07], ["Al", -11.18, 4.07, -4.79], ["Al", -10.19, -1.02, -2.38], ["Al", -10.12, 0.86, -4.71], ["Al", -11.32, 2.07, -2.38], ["Al", -8.17, 7.08, -7.12], ["Al", -7.08, 2.03, -4.73], ["Al", -7.23, 4.18, -7.19], ["Al", -8.09, 5.0, -4.73], ["Al", -11.26, -2.08, -0.02], ["Al", -16.28, 5.07, -2.38], ["Al", -10.16, -5.14, 0.02], ["Al", -11.25, -4.06, 2.4], ["Al", -8.28, 0.86, -2.39], ["Al", -7.28, -4.19, 0.05], ["Al", -7.11, -2.12, -2.39], ["Al", -8.27, -0.94, -0.02], ["Al", -5.2, 3.92, -4.76], ["Al", -4.1, -1.1, -2.38], ["Al", -4.11, 0.99, -4.77], ["Al", -5.09, 1.97, -2.35], ["Al", -1.98, 1.0, -2.36], ["Al", -7.02, 8.22, -4.78], ["Al", -7.02, 10.04, -7.15], ["Al", -1.89, -1.16, -0.06], ["Al", -14.42, 7.0, -2.33], ["Al", -13.23, 2.05, 0.01], ["Al", -13.21, 3.97, -2.37], ["Al", -17.38, -4.0, -11.92], ["Al", -5.06, -2.03, 0.03], ["Al", -10.28, 5.02, -2.4], ["Al", -10.22, 7.12, -4.74], ["Al", -11.25, 8.15, -2.35], ["Al", -14.14, -4.96, -11.81], ["Al", -13.27, -10.25, -9.5], ["Al", -10.11, 0.95, -0.01], ["Al", -14.2, -7.14, -9.56], ["Al", -8.1, 7.22, -2.4], ["Al", -7.25, 1.94, -0.08], ["Al", -7.23, 4.11, -2.31], ["Al", -11.26, -3.97, -11.86], ["Al", -17.35, 4.03, 0.01], ["Al", -4.11, 5.03, -2.41], ["Al", -16.35, 1.09, 0.05], ["Al", -8.23, -0.91, -14.25], ["Al", -11.09, -8.04, -9.46], ["Al", -16.29, -1.03, -11.9], ["Al", -10.2, -11.19, -9.53], ["Al", -11.18, -10.15, -7.11], ["Al", -8.13, -5.04, -11.91], ["Al", -7.01, -10.09, -9.55], ["Al", -4.06, 1.01, 0.05], ["Al", -8.22, -7.05, -9.48], ["Al", -17.32, -8.11, -9.49], ["Al", -4.09, -7.21, -11.87], ["Al", -13.11, -2.14, 2.44], ["Al", -5.22, -3.93, -11.92], ["Al", -14.24, -11.13, -7.1], ["Al", -19.31, -4.01, -9.5], ["Al", -19.25, -2.13, -11.89], ["Al", -20.29, -1.09, -9.52], ["Cu", -18.32, -6.08, -8.31], ["Cu", -6.09, 0.02, -10.67], ["Cu", -15.27, -3.01, -10.7], ["Cu", -15.3, -3.02, -8.33], ["Cu", -12.27, -0.01, -13.09], ["Cu", -12.15, 0.04, -10.71], ["Cu", -15.29, -9.07, -5.96], ["Cu", -15.2, -9.17, -3.59], ["Cu", -12.24, -6.02, -8.34], ["Cu", -12.23, -6.11, -5.96], ["Cu", -9.14, -3.04, -10.71], ["Cu", -9.24, -3.04, -8.33], ["Cu", -9.16, -9.08, -5.97], ["Cu", -15.26, 3.05, -8.33], ["Cu", -6.08, -6.19, -8.35], ["Cu", -6.1, -6.1, -5.97], ["Cu", -18.34, 0.01, -8.33], ["Cu", -18.34, -0.01, -5.94], ["Cu", -15.3, -3.05, -5.93], ["Cu", -15.21, -3.06, -3.54], ["Cu", -12.25, 0.05, -8.32], ["Cu", -12.25, -0.09, -5.94], ["Cu", -9.16, 3.1, -10.68], ["Cu", -9.27, 3.08, -8.29], ["Cu", -12.22, -6.11, -3.57], ["Cu", -12.15, -6.12, -1.19], ["Cu", -9.16, -3.07, -5.95], ["Cu", -9.16, -3.09, -3.56], ["Cu", -6.09, 0.01, -8.3], ["Cu", -6.17, -0.03, -5.94], ["Cu", -6.1, -6.12, -3.56], ["Cu", -12.22, 6.19, -5.92], ["Cu", -3.08, -3.14, -5.97], ["Cu", -3.07, -3.03, -3.59], ["Cu", -6.11, 6.18, -8.3], ["Cu", -6.09, 6.07, -5.92], ["Cu", -15.36, 3.05, -5.95], ["Cu", -15.26, 3.02, -3.57], ["Cu", -15.3, -2.98, -1.16], ["Cu", -3.07, 2.91, -3.54], ["Cu", -12.25, 0.0, -3.56], ["Cu", -12.25, 0.03, -1.16], ["Cu", -9.1, 3.03, -5.93], ["Cu", -9.18, 2.94, -3.56], ["Cu", -12.27, -6.13, 1.18], ["Cu", -12.13, -6.12, 3.56], ["Cu", -9.16, -3.06, -1.17], ["Cu", -9.25, -3.03, 1.22], ["Cu", -6.07, -0.04, -3.56], ["Cu", -6.16, -0.11, -1.18], ["Cu", -9.18, 9.05, -5.93], ["Cu", -9.14, 9.23, -3.56], ["Cu", -15.25, 3.03, -1.16], ["Cu", -18.36, -6.06, -10.69], ["Cu", -12.32, 6.02, -3.56], ["Cu", -12.22, 6.13, -1.18], ["Cu", -12.15, -0.02, 1.22], ["Cu", -15.36, -9.14, -8.33], ["Cu", -9.29, 3.07, -1.18], ["Cu", -12.11, -6.11, -10.72], ["Cu", -6.11, 6.07, -3.55], ["Cu", -9.16, -2.99, -13.09], ["Cu", -12.19, -12.27, -8.32], ["Cu", -12.2, -12.19, -5.96], ["Cu", -9.16, -9.11, -10.71], ["Cu", -9.09, -9.21, -8.34], ["Cu", -2.98, 3.11, -1.18], ["Cu", -6.19, -6.1, -10.72], ["Cu", -9.18, 2.98, -15.45], ["Cu", -9.16, 3.08, -13.07]]}, "run_times": ["relaxations with the learned potential PET-MAD, and not DFT, 5 runs (55 to 223 atoms): 43 to 49 s each on 4 vCPUs (AMD EPYC).", "PBEsol relaxation, in VASP, 4 runs (210 to 223 atoms): 1,087 to 4,604 s each on 32 vCPUs (AMD EPYC, Intel Xeon).", "r²SCAN single point with optical matrix elements, in VASP, 6 runs (210 to 223 atoms): 1,583 to 4,087 s each on 32 vCPUs (AMD EPYC).", "PBEsol single point with optical matrix elements, in VASP, 6 runs (210 to 223 atoms): 1,181 to 3,102 s each on 32 vCPUs (AMD EPYC, Intel Xeon).", "LDA single point with optical matrix elements, in VASP, 6 runs (210 to 223 atoms): 894 to 2,200 s each on 32 vCPUs (AMD EPYC, Intel Xeon)."]}